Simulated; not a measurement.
{"defect": "a vacancy of O", "passivant": "2 F", "place": "1.3 Å into the amorphous InGaZnO₄ from interface 1, amorphous InGaZnO₄ under amorphous SiO₂", "stack": "amorphous SiO₂ on amorphous InGaZnO₄", "series": ["the passivants of one O vacancy (at O123, a vacancy of O) in a stack of amorphous SiO₂ on amorphous InGaZnO₄, by the passivant", "2 F at the O vacancy of amorphous InGaZnO₄ in a stack of amorphous SiO₂ on amorphous InGaZnO₄, by its depth at interface 1, amorphous InGaZnO₄ under amorphous SiO₂"], "model": "The clean cell has 245 atoms and is 11.0 × 11.0 Å in the plane. It repeats 14 Å of amorphous InGaZnO₄ and 12 Å of amorphous SiO₂, with no vacuum. The periodic stack has 14 Å of amorphous InGaZnO₄ and 12 Å of amorphous SiO₂, with two abrupt interfaces and no hydrogen. Both glasses were melted and quenched together, with walls to keep their cations from mixing, on the learned potential NEP89, and then annealed on the learned potential PET-MAD, while a restraint kept the layers from polarising along the normal. This one was chosen from 8 that r²SCAN relaxed, by their energies, gaps, built-in fields and odd coordinations. r²SCAN aged it by keeping whichever of 644 local disturbances lowered it, and relaxed its atoms and its period at a fixed area. The disorder of so small a cell leaves a built-in field of about 0.6 V/nm in the amorphous SiO₂, in r²SCAN. It is one model of many possible local structures.", "method": "Plane-wave PAW DFT in our DFT code, with waves that fade out about a cutoff of 510 eV and end at 561, the one k-point (¼, ¼, ¼) and 0.01 eV of Gaussian smearing. The meta-GGA r²SCAN and the screened hybrid HSE06 each relaxed all the atoms, at a fixed lattice. The learned potential PET-MAD, which knows no charge, relaxed 48 starts of the bare defect and 60 with the passivant, and proposed their forms. Rough neutral single points, and then the relaxed states' orbitals, suggested which charges could be stable with the Fermi level between about -0.3 and 2.9 eV on HSE06's scale below. No charge past ±4 was tried, nor past ±2 in a cell that differs from the clean one only by an O atom or an added H. r²SCAN relaxed the likeliest forms, and any that were built by rule, with the charge +2, +1 or 0 when bare and +4, +3, +2, +1 or 0 with the passivant. In each charge that the bare defect or the passivated one held, it also relaxed any new form among the lowest two that another learned potential found from those forms and 32 or more distortions. For the bare and the passivated defect that search had two rounds, whose starts and forms are counted together, repeats included. The second had more and other distortions, and handed up to twice as many forms to r²SCAN. In the end, in the model of the images, one Gaussian and its dipole were replaced, unless that gave a lower energy, by three Gaussian charges of either sign, at the defect's centre and 4 Å above and below it, which add up to its own and are fitted to the far atoms' potential. The forms were then ranked again. HSE06 relaxed the lowest of them, and further starts. Each charge's lowest state was then solved again with a free spin and a search for lower electronic states. A charge counts only if it stays at the defect, and its periodic images are removed by this study's own solution of Komsa and Pasquarello's model for layered dielectrics. The single points are only of the charges that HSE06 holds. So small a cell can't show a shallow level. A layer's band edges are calculated apart, in the same functional on a k-mesh, and lined up by the potential at its inner atoms. They are the bulk material's, and lack a thin layer's confinement, though a monolayer's are those of the lone sheet. A crystal's have r²SCAN's shift from spin–orbit coupling, which nothing else has, and a glass's lie in the tails of its bands. No energy has vibrations or temperature.", "known_errors": "Against 10 measured activation energies of H₂'s reaction with dangling bonds and of the H's loss, with zero-point terms, HSE06 was 0.35 eV off on average (16% of their size). That missed our marks, but beat predicting no change between like cases. The others' mean misses were: HISS 0.36 eV (17%), r²SCAN 0.39 eV (18%). At the Si and Ge of a channel, its barriers counted from H₂ in the gas were on average 0.33 eV too low (21%), and its energies to free an H atom 0.48 eV too high (18%). Some of the measured barriers count from H₂ dissolved in the oxide, which could move that first error by 0.1 eV (6%) either way. Those are all in Si, SiGe, SiC or SiO₂, and no other material's, passivant's or step's energy was checked. r²SCAN's anharmonic X–H stretches were on average 2.6% from 12 measured ones, some of them on free surfaces. That failed our check, as it did no better between like cases than predicting no change. Against 10 measured levels of dangling bonds at Si and SiC under SiO₂, HSE06 was 0.58 eV off on average (28% of the gap). That failed our check, as it did no better between like cases than predicting no change. On Si its +1/0 levels were on average 0.31 eV too low (28%), and its 0/−1 levels 0.13 eV too high (12%). On SiC those of a C adatom over a second-layer C, which may not be the measured centre, were 2.01 eV too high (62%). Against 46 measured levels of main-group defects in bulk crystals, placed in the middle of such stacks' channels, HSE06 gave a value for 43, and was 0.13 eV off on average (7% of the gap). That missed our marks, but beat predicting no change between like cases. Against 24 measured levels of transition metals placed likewise, HSE06 was 0.18 eV off on average (13% of the gap). That passed our check. Against 9 measured levels in insulators, which are less surely assigned, HSE06 gave a value for 7, and was 0.54 eV off on average (8% of the insulator's calculated gap), mostly too low. That missed our marks, but beat predicting no change between like cases. Against 36 measured valence offsets at insulators, HSE06 was 0.73 eV off on average (36% of their size), mostly too low. That missed our marks, but beat predicting no change between like cases. HSE06's isotropic hyperfine couplings were a median of 22% from 9 measured ones. That missed our marks, but beat predicting no change between like cases. This stack's HSE06 barrier for holes from amorphous InGaZnO₄ into amorphous SiO₂, as a mean over its interfaces, is 0.81 eV (51%) under one laboratory's measurement. A 4×4 k-mesh moved r²SCAN's formation energies of seven defects by up to 0.03 eV (about 1%) in a stack on Si that is 12 Å wide, and a Si vacancy's by 0.18 eV (about 5%) in one of 11 Å. The search for forms had one round unless the method says two, and it can miss a lower one, above all in a glass. After one round, a harder search put some charge over 0.1 eV lower in r²SCAN in 18 of 70 random defects, by 0.55 eV on average (19% of those formation energies) and up to 1.3. After two, a third round did so in 8 of 50 others, by 0.47 eV on average (23% of those formation energies) and up to 1.0. A state with fewer than two unpaired electrons had our DFT code's light search for lower electronic states, and its standard one lowered none of 180 such states. In 139 defects, VASP's r²SCAN levels on the same structures differed by 0.02 eV on average (0.8% of the first layer's HSE06 gap). In 73 cases drawn at random, a wider search from another seed found a passivated form over 0.1 eV lower in r²SCAN for 21, by up to 3.44 eV (74% of its binding energy). In 69 cases, VASP's r²SCAN binding energy on the same structures differed by 0.03 eV on average (0.5%).", "notes": ["The lone interstitial: In HSE06's charge −1 it brings the new bonds Ga4–O225, In37–F246, Zn45–O140, Zn47–O231, Zn48–O114 and Zn48–F246. Charge +1 is lower in part of the gap, with holes in a new bond between two of the stack's anions beside the F. At the valence edge only the ion is used, since such a glass can trap holes in that way by itself.", "Bare: In charge +1 the atoms ended in different forms in HSE06 and r²SCAN, so part of their difference is one of structure.", "Bare: No vacancy was annealed. An ionic glass can close up around an ionised one, so charge +2 may reach lower forms, which would raise its levels. In two bulk cells of amorphous IGZO, anneals gained 0.5 to 0.9 eV, though much of that may have been the glass's own ageing.", "Bare: A level within about 1 eV of an edge of amorphous InGaZnO₄ may be that of a carrier which the glass traps by itself, beside the defect.", "Bare: At a level outside the gap of amorphous InGaZnO₄, one of the two charges would in time give its carrier to those bands. It stays at the defect here, since this thin cell's gap is wider or its own atoms hold it.", "With the passivant: None of the other charges that were tried gave HSE06 a deep level in that range. This cell can't show a shallow level.", "With the passivant: In charge 0 it lies 2.4 Å into the amorphous InGaZnO₄ from interface 1, amorphous InGaZnO₄ under amorphous SiO₂.", "Bare: In HSE06's charge 0 the atoms that have moved or rebonded reach nearly or right across the cell, so that form may need its own periodic images. "], "conventions": "Edges, levels and orbitals count from each functional's own valence edge of amorphous InGaZnO₄, where that layer comes nearest to the bare defect, though a lone interstitial inside that layer counts from the edge at its own place. A built-in field makes that edge vary with depth, which moves any energy that changes the charge. A binding energy is what it takes to remove the passivant, and a reaction energy is negative where passivation gives energy off. An energy at an edge or at mid-gap has the Fermi level there in amorphous InGaZnO₄, and each defect in its lowest held charge. Atoms keep their numbers in the clean stack, added ones follow those, and z runs across the layers. Each near atom is at its periodic image nearest the defect, so a bond may cross the cell's edge. An IAO charge is an atom's charge in our DFT code's intrinsic atomic orbitals.", "band_edges_eV": {"HSE06": {"amorphous InGaZnO₄": {"valence": 0.0, "conduction": 2.62}, "amorphous SiO₂": {"valence": -0.38, "conduction": 7.1}}, "HISS": {"amorphous InGaZnO₄": {"valence": 0.0, "conduction": 3.55}, "amorphous SiO₂": {"valence": -0.5, "conduction": 8.04}}, "TASK": {"amorphous InGaZnO₄": {"valence": 0.0, "conduction": 2.47}, "amorphous SiO₂": {"valence": -0.57, "conduction": 7.93}}, "r²SCAN": {"amorphous InGaZnO₄": {"valence": 0.0, "conduction": 1.51}, "amorphous SiO₂": {"valence": -0.39, "conduction": 5.98}}}, "binding_energy_eV": {"against 2 free F atoms": {"with both in charge 0": {"HSE06": 9.18, "HISS": 9.57, "r²SCAN": 9.72}, "at the valence edge": {"HSE06": 3.84, "HISS": 3.08, "r²SCAN": 6.27}, "at mid-gap": {"HSE06": 6.46, "HISS": 6.64, "r²SCAN": 7.78}, "at the conduction edge": {"HSE06": 9.09, "HISS": 9.57, "r²SCAN": 9.29}}, "against 2 separate atoms of interstitial F, as found at one place 5.1 Å into the amorphous InGaZnO₄": {"at the valence edge, with that as the fluoride ion": {"HSE06": 2.58, "r²SCAN": 2.39}, "at mid-gap, with that as the fluoride ion": {"HSE06": 2.58, "r²SCAN": 2.39}, "at the conduction edge, with that as the fluoride ion": {"HSE06": 2.58, "r²SCAN": 2.39}, "at mid-gap, with that in its lowest charge, which in HSE06 is +1": {"HSE06": 1.77, "r²SCAN": 2.39}}}, "reaction_energy_at_mid-gap_eV": {"exchanging atoms with F₂ molecules": {"HSE06": -4.91, "HISS": -5.34, "r²SCAN": -6.07}}, "effect on the gap of amorphous InGaZnO₄": {"bare, it has the charge +2 across the gap, as a fixed charge or an ionised donor; with the passivant, it is neutral across the gap": ["HSE06", "r²SCAN"], "bare, it has a deep level in the gap; with the passivant, it is neutral across the gap": ["HISS"]}, "lowest_held_charges_as_the_Fermi_level_rises_through_that_gap": {"bare": {"HSE06": ["+2"], "HISS": ["+2", "0"], "TASK": ["+2", "0"], "r²SCAN": ["+2"]}, "passivated": {"HSE06": ["0"], "HISS": ["0"], "r²SCAN": ["0"]}}, "charge_transition_levels_eV": {"bare": {"+2/+1, which are never the lowest together in HSE06": {"HSE06": 3.22, "HISS": 3.83, "TASK": 2.33, "r²SCAN": 2.3}, "+2/0": {"HSE06": 2.67, "HISS": 3.25, "TASK": 1.9, "r²SCAN": 1.72}, "+1/0, which are never the lowest together in HSE06": {"HSE06": 2.12, "HISS": 2.66, "TASK": 1.46, "r²SCAN": 1.15}}, "passivated": "No deep level was found."}, "agreement_of_the_functionals": {"spread_of_the_binding_energy_at_mid-gap": "1.32 eV, or 20% of HSE06's binding energy", "all_give_the_reaction_with_the_elements_one_sign": true, "all_give_one_effect_on_the_gap": false}, "bare_at_mid-gap_in_HSE06": [{"charge": "+2", "net_spin_moment_mu_B": 0, "atoms": [{"atom": "Ga14", "bonds_angstrom": {"O130": 1.814, "O61": 1.825, "O72": 1.887, "O214": 1.928}, "bond_angles_degrees": [99.4, 104.4, 106.2, 112.1, 113.0, 119.9], "iao_charge": 1.09, "iao_charge_in_the_clean_stack": 1.07}, {"atom": "In25", "bonds_angstrom": {"O188": 2.087, "O83": 2.094, "O202": 2.127, "O184": 2.179, "O203": 2.228}, "iao_charge": 1.28, "iao_charge_in_the_clean_stack": 1.19}, {"atom": "In30", "bonds_angstrom": {"O107": 1.996, "O127": 2.122, "O202": 2.192, "O223": 2.23, "O190": 2.344}, "iao_charge": 1.35, "iao_charge_in_the_clean_stack": 1.3}, {"atom": "In28", "bonds_angstrom": {"O131": 1.998, "O196": 2.129, "O207": 2.219, "O127": 2.23, "O212": 2.263}, "iao_charge": 1.3, "iao_charge_in_the_clean_stack": 1.3}, {"atom": "O136", "bonds_angstrom": {"Si157": 1.603, "In26": 2.083}, "bond_angles_degrees": [128.5], "iao_charge": -0.89, "iao_charge_in_the_clean_stack": -0.87}, {"atom": "O223", "bonds_angstrom": {"Si147": 1.668, "Zn41": 1.944, "In30": 2.23}, "bond_angles_degrees": [90.1, 106.7, 124.7], "iao_charge": -1.01, "iao_charge_in_the_clean_stack": -1.01}, {"atom": "O176", "bonds_angstrom": {"Si147": 1.61, "Ga11": 1.893}, "bond_angles_degrees": [131.6], "iao_charge": -0.88, "iao_charge_in_the_clean_stack": -0.86}, {"atom": "Zn48", "bonds_angstrom": {"O78": 1.862, "O231": 1.872, "O125": 1.874}, "bond_angles_degrees": [106.1, 117.1, 129.0], "iao_charge": 1.49, "iao_charge_in_the_clean_stack": 1.51}], "distances_across_the_defect_angstrom": {"In25–In30": 3.9, "Ga14–In25": 4.5, "Ga14–In30": 6.1}, "new_bonds_angstrom": {"Ga14–O214": 1.93, "In26–O234": 2.45, "In28–O127": 2.23, "In28–O212": 2.26, "In30–O190": 2.34, "In30–O223": 2.23}, "broken_bonds_angstrom": {"In28–O136": 2.77, "In28–O223": 3.27, "In30–O176": 2.85, "Zn48–O214": 3.19}, "largest_move_of_a_host_atom_angstrom": {"within 5 Å": 1.35, "beyond": 0.87}, "included_correction_for_periodic_images_eV": 0.39}], "passivated_in_HSE06": [{"charge": "0", "net_spin_moment_mu_B": 0, "atoms": [{"atom": "F246", "bonds_angstrom": {"In25": 2.151, "In30": 2.193}, "bond_angles_degrees": [97.9], "iao_charge": -0.55}, {"atom": "F247", "bonds_angstrom": {"Ga14": 1.894, "Ga16": 2.149}, "bond_angles_degrees": [129.7], "iao_charge": -0.53}, {"atom": "Ga14", "bonds_angstrom": {"O130": 1.815, "O61": 1.827, "O72": 1.869, "F247": 1.894}, "bond_angles_degrees": [87.9, 95.8, 108.3, 113.6, 115.9, 128.1], "iao_charge": 1.15, "iao_charge_in_the_clean_stack": 1.07}, {"atom": "In25", "bonds_angstrom": {"O83": 2.052, "O202": 2.092, "F246": 2.151, "O188": 2.168, "O203": 2.192, "O184": 2.296}, "iao_charge": 1.22, "iao_charge_in_the_clean_stack": 1.19}, {"atom": "In30", "bonds_angstrom": {"O107": 1.977, "O127": 2.069, "O176": 2.16, "F246": 2.193, "O202": 2.232}, "iao_charge": 1.35, "iao_charge_in_the_clean_stack": 1.3}, {"atom": "Zn49", "bonds_angstrom": {"O203": 1.992, "O226": 2.069, "O61": 2.108, "O100": 2.156}, "bond_angles_degrees": [77.6, 82.9, 108.3, 120.4, 134.7, 135.2], "iao_charge": 1.53, "iao_charge_in_the_clean_stack": 1.52}, {"atom": "O178", "bonds_angstrom": {"Ga11": 1.863, "Zn41": 1.924, "In24": 2.086}, "bond_angles_degrees": [105.4, 119.3, 125.8], "iao_charge": -1.01, "iao_charge_in_the_clean_stack": -1.03}, {"atom": "Zn54", "bonds_angstrom": {"O62": 1.925, "O205": 1.937, "O108": 2.034}, "bond_angles_degrees": [86.7, 119.3, 122.2], "iao_charge": 1.53, "iao_charge_in_the_clean_stack": 1.52}], "distances_across_the_defect_angstrom": {"In25–In30": 3.28, "Ga14–In25": 3.69, "Ga14–In30": 4.47}, "new_bonds_angstrom": {"Ga14–F247": 1.89, "Ga16–F247": 2.15, "In25–F246": 2.15, "In30–F246": 2.19, "In40–O224": 2.33, "Zn49–O61": 2.11, "Zn54–O108": 2.03}, "broken_bonds_angstrom": {"Zn49–O178": 2.43, "Zn54–O61": 3.3, "Zn54–O224": 2.94}, "largest_move_of_a_host_atom_angstrom": {"within 5 Å": 0.77, "beyond": 0.29}, "included_correction_for_periodic_images_eV": -0.01, "near_atoms_angstrom": {"Ga14": [0.32, 0.83, -0.87], "O61": [-1.41, 0.32, -0.55], "F246": [0.09, -0.73, 1.41], "O72": [1.46, -0.5, -1.51], "O130": [1.32, 2.04, 0.05], "In25": [0.22, -2.63, 0.41], "O203": [-0.74, -2.14, -1.5], "F247": [-0.24, 1.45, -2.57], "Ga11": [-2.8, 1.35, 0.0], "Zn49": [-2.5, -1.2, -1.52], "Ga5": [0.6, -1.51, -2.86], "In30": [-1.71, -1.14, 2.59], "O202": [-1.77, -2.74, 1.04], "O243": [2.66, 0.21, 2.23], "O176": [-3.04, 0.35, 1.76], "O83": [2.24, -2.75, 0.04], "Zn53": [3.06, -1.45, 1.22], "O224": [-0.62, -0.76, -4.01], "O184": [0.7, -3.24, 2.57], "O205": [-3.07, 2.32, -1.85], "O178": [-4.19, 0.36, -0.75], "O107": [-1.15, -0.04, 4.14], "Zn54": [-2.3, 1.6, -3.47], "O128": [-0.56, 4.02, -1.95], "O214": [1.92, 2.77, -3.13], "O188": [0.18, -4.64, -0.42], "Ga16": [0.16, 3.32, -3.55], "O226": [-4.24, -2.24, -1.12], "O100": [-3.37, -1.43, -3.48], "O127": [-2.5, -2.86, 3.42], "Zn41": [-5.17, -1.06, 0.12], "O62": [-1.23, 2.68, -4.66], "In24": [-5.21, 1.69, -1.99], "O108": [-4.19, 1.09, -4.01]}}], "higher_forms_with_the_passivant": {"charge 0": {"r²SCAN": [{"eV_higher": 0.23, "net_spin_moment_mu_B": 0, "new_bonds_angstrom": {"Ga11–F247": 2.1, "Ga14–F246": 1.97, "Ga14–F247": 1.97, "In25–F246": 2.18, "Zn49–O61": 2.18}}, {"eV_higher": 0.35, "net_spin_moment_mu_B": 0, "new_bonds_angstrom": {"Ga14–F247": 1.9, "Ga16–F247": 2.12, "In25–F246": 2.12, "In30–O184": 2.28, "In30–F246": 2.22, "In40–O224": 2.33, "Zn49–O61": 2.12, "Zn52–O188": 2.2, "Zn54–O108": 2.03}, "broken_bonds_angstrom": {"In30–O176": 3.27, "Zn54–O61": 3.33, "Zn54–O224": 2.91}}, {"eV_higher": 0.75, "net_spin_moment_mu_B": 0, "new_bonds_angstrom": {"Ga14–F246": 1.88, "In22–O136": 2.46, "In25–F246": 2.23, "In25–F247": 2.39, "In26–O202": 2.32, "In28–O212": 2.21, "In30–O223": 2.32, "In30–F247": 2.09, "Zn49–O61": 2.18, "Zn49–F247": 2.14, "Zn54–O108": 2.22}, "broken_bonds_angstrom": {"Ga20–O242": 2.74, "In28–O223": 3.35, "In30–O202": 3.44, "Zn49–O100": 2.72, "Zn54–O61": 2.83}}, {"eV_higher": 1.16, "net_spin_moment_mu_B": 0, "new_bonds_angstrom": {"Ga9–O128": 2.16, "Ga14–O214": 1.91, "Ga14–F247": 1.85, "Ga16–F247": 2.17, "In25–F246": 2.12, "In30–F246": 2.17, "In40–O224": 2.35, "Zn49–O61": 1.88, "Zn52–O188": 2.17, "Zn54–O108": 2.18}, "broken_bonds_angstrom": {"Ga14–O61": 3.34, "Zn49–O178": 3.15, "Zn50–O114": 2.83, "Zn54–O224": 2.9, "Zn56–O105": 2.55}}, {"eV_higher": 1.33, "net_spin_moment_mu_B": 0, "new_bonds_angstrom": {"Ga14–F246": 1.91, "In22–O136": 2.5, "In25–F246": 2.18, "In28–O127": 2.08, "In30–F247": 2.0, "Zn54–O108": 2.22}, "broken_bonds_angstrom": {"In28–O136": 3.28, "Zn54–O61": 2.8}}]}}, "charges_tried_and_not_held_with_the_passivant": {"HSE06": {"+1": "the charge or a change of bonds went elsewhere in the stack"}, "r²SCAN": {"+4": "a hole lay in the stack's own filled states, wholly or in part", "+3": "a hole lay in the stack's own filled states, wholly or in part", "+2": "a hole lay in the stack's own filled states, wholly or in part"}}, "run_times": ["r²SCAN relaxation in our DFT code, 69 runs (244 to 246 atoms): 90 to 851 s each on 16 vCPUs (AMD EPYC, Intel Xeon).", "search of the defect's forms with the learned potential PET-MAD, 6 runs (244 to 246 atoms): 168 to 684 s each on 16 vCPUs (AMD EPYC, Intel Xeon).", "r²SCAN single point with a search for lower states in our DFT code, 10 runs (244 to 246 atoms): 110 to 207 s each on 16 vCPUs (AMD EPYC, Intel Xeon).", "r²SCAN rough single points on the proposed forms in our DFT code, 16 runs (244 to 246 atoms): 34 to 151 s each on 16 vCPUs (AMD EPYC).", "relaxations with a learned potential, and not DFT, 16 runs (244 to 246 atoms): 7 to 27 s each on one shared H100.", "HSE06 relaxation in our DFT code, 4 runs (244 to 246 atoms): 22 to 34 s each on one H200.", "HSE06 single point with a search for lower states in our DFT code, 8 runs (244 to 246 atoms): 32 to 55 s each on one H200.", "HSE06 relaxation in our DFT code, 6 runs (244 to 246 atoms): 17 to 43 s each on one H100.", "HSE06 relaxation in our DFT code, 2 runs (246 atoms): 345 to 1,317 s each on 16 vCPUs (AMD EPYC).", "HISS single point with a search for lower states in our DFT code, 5 runs (244 to 246 atoms): 49 to 81 s each on one H200.", "TASK single point with a search for lower states in our DFT code, 4 runs (244 to 245 atoms): 119 to 366 s each on 16 vCPUs (AMD EPYC)."]}